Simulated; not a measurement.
{"formula": "Ni2Mn3O8", "space_group": "C2/m", "property": "lattice thermal conductivity", "of": {"temperature_K": 300}, "method": {"name": "the phonons' Boltzmann equation with three-phonon, four-phonon and isotope scattering but none by spins, and wave-like tunnelling between branches, on forces from r²SCAN+U", "program": "The DFT code, phono3py 4.13 and FourPhonon 1.3, with our own scripts for the force constants", "known_error": "In our test of r²SCAN near 300 K on 44 crystals that are bonded in three dimensions, it lay typically 13% above single crystals' measured values and 50% above polycrystals', and one in ten was off by a factor of 2. None of those was a metal or a magnet, or held hydrogen."}, "notes": ["The conductivity is a mean over directions, for the perfect lattice as it is at 0 K, whether or not that survives to this temperature.", "The force constants were fitted to the forces in 108 randomly displaced supercells, with Born charges found by perturbation theory with PBEsol+U, on the crystal as relaxed in that, with a U of 3.9 eV on Mn and 6.2 eV on Ni.", "The forces are those of the ferrimagnetic state that was calculated, at 0 K. Heat that the spins carry is left out, and so is their scattering of phonons. That scattering would lower the lattice's part, above all where the spins are disordered. In our test at 300 K, MnF₂, MnO and MnTe, and NiO and Fe₂O₃ with a U, came out at 0.7 to 1.4 times their measured conductivities, but Cr₂O₃ at 3.4 times.", "The strongest bonds set the cubic forces' share, which says little of a loosely held atom.", "The carriers' medians are weighted by the heat that each mode carries, and that of the free path needn't be the product of the other two. These medians follow whichever modes still carry the heat, so more scattering can raise them.", "Branches are counted from the lowest at each wavevector.", "The phonons' mesh has 630 wavevectors, and a listed mode's share of the heat is that of all its equivalent wavevectors together. The modes nearest Γ also stand for the longer waves that the mesh misses, so their shares, and those of the lowest frequencies, depend on the mesh.", "Tunnelling between branches is in the conductivity, and is left out of the shares of the heat and of the medians.", "The grains' walls are taken to scatter every phonon. The values by axis within one grain include tunnelling.", "The crystal is taken as perfectly ordered, and any mixing of its elements on one kind of site, as in a solid solution, would usually lower the conductivity, and greatly if their masses differ widely.", "An element's sites are numbered in the order in which the structure lists them.", "The heat capacity and the diffusivity too are the vibrations' alone.", "Wavevectors q are in the reciprocal axes of the conventional cell.", "The remaining notes are on the crystal's structure and ground state.", "In our tests on oxides, the gap in r²SCAN with a U missed measured ones by 0.5 eV on average, and was about as often too wide as too narrow.", "r²SCAN+U can choose the wrong magnetic order, or give one to a crystal that really has none."], "values": {"conductivity_W_per_m_K": 28, "conductivity_by_axis_W_per_m_K": {"a": 17, "b": 32, "c": 33}, "principal_conductivities_W_per_m_K": [17, 32, 34], "isotopically_pure_conductivity_W_per_m_K": 28, "conductivity_in_100_nm_grains_W_per_m_K": 13, "conductivity_by_axis_within_one_100_nm_grain_W_per_m_K": {"a": 7.1, "b": 16, "c": 16}, "frequency_below_which_heat_is_carried_in_100_nm_grains_cm-1": {"50%": 117, "90%": 285}, "percent_of_heat_by_the_lowest_three_branches_in_100_nm_grains": 74, "lattice_thermal_diffusivity_mm2_per_s": 9.4, "isochoric_heat_capacity_MJ_per_m3_K": 2.96, "heat_carriers": {"median_free_path_nm": 120, "median_speed_km_per_s": 4.0, "median_lifetime_ps": 25, "percent_of_heat_capacity_that_carries_half_the_heat": 0.85}, "frequency_below_which_heat_is_carried_cm-1": {"50%": 81, "90%": 193}, "percent_of_heat_by_frequency_cm-1": {"0 to 50": 20, "50 to 100": 42, "100 to 150": 23, "150 to 200": 6, "200 to 250": 3, "250 to 300": 2, "over 300": 4}, "percent_of_heat_by_branch": {"1": 33, "2": 27, "3": 27, "4": 2, "5": 1, "6": 1, "7 to 39": 9}, "modes_that_carry_the_most_heat": [{"branch": 3, "at": "q = (0, 1/7, 0)", "equivalent_wavevectors": 2, "frequency_cm-1": 71, "speed_km_per_s": 8.2, "lifetime_ps": 64, "percent_of_heat": 3.3}, {"branch": 3, "at": "q = (0, 0, 1/9)", "equivalent_wavevectors": 2, "frequency_cm-1": 60, "speed_km_per_s": 7.7, "lifetime_ps": 71, "percent_of_heat": 2.8}, {"branch": 2, "at": "q = (0, 1/7, 1/9)", "equivalent_wavevectors": 4, "frequency_cm-1": 54, "speed_km_per_s": 4.6, "lifetime_ps": 94, "percent_of_heat": 2.4}, {"branch": 1, "at": "q = (1/5, 1/7, 0)", "equivalent_wavevectors": 4, "frequency_cm-1": 41, "speed_km_per_s": 3.8, "lifetime_ps": 130, "percent_of_heat": 2.2}, {"branch": 3, "at": "q = (1/5, 1/7, −1/9)", "equivalent_wavevectors": 4, "frequency_cm-1": 92, "speed_km_per_s": 7.4, "lifetime_ps": 37, "percent_of_heat": 2.2}, {"branch": 3, "at": "q = (1/5, 0, 0)", "equivalent_wavevectors": 2, "frequency_cm-1": 48, "speed_km_per_s": 6.9, "lifetime_ps": 77, "percent_of_heat": 2.2}, {"branch": 3, "at": "q = (1/5, 0, −1/9)", "equivalent_wavevectors": 2, "frequency_cm-1": 60, "speed_km_per_s": 6.8, "lifetime_ps": 70, "percent_of_heat": 2.0}, {"branch": 1, "at": "q = (1/5, 0, −1/9)", "equivalent_wavevectors": 2, "frequency_cm-1": 36, "speed_km_per_s": 4.5, "lifetime_ps": 160, "percent_of_heat": 2.0}], "heat_capacity_weighted_anharmonic_linewidth_percent_of_frequency": 0.81, "cubic_forces_at_classical_thermal_displacements_percent_of_harmonic": 14, "four_phonon_percent_of_heat_carrying_phonons_scattering": 3, "tunnelling_percent_of_conductivity": 1}, "structure": {"cell": {"a": 9.403, "b": 5.69, "c": 4.875, "beta": 96.67}, "sites": [["Ni", "4i", 0.29, 0, 0.9431], ["Mn", "2a", 0, 0, 0], ["Mn", "4h", 0, 0.2563, 0.5], ["O", "4i", 0.1034, 0, 0.3501], ["O", "4i", 0.3916, 0, 0.617], ["O", "8j", 0.117, 0.2289, 0.8498]], "relaxed_in": "r²SCAN+U (U = 2.4 eV on Ni and 1.7 eV on Mn)", "starting_structure": "a calculated one, made by putting other elements into a structure from the Materials Project or the Crystallography Open Database and relaxing it with the learned potential PET-OMat"}, "ground_state": {"method": "r²SCAN+U", "program": "dft", "energy_above_hull_meV_per_atom": 29, "magnetic_order": "ferrimagnetic"}, "notes_on_the_results": {"notes": ["The direction of the lowest principal value lies 8° from a.", "The conductivity would be 3% higher without four-phonon scattering, and 1% lower in the relaxation-time approximation.", "Our own correction for the longest sound waves, which phono3py's mesh samples poorly, gives 15% of the conductivity.", "By the fitted force constants, the lowest optical mode at Γ is 183 cm⁻¹, moving the atoms mostly along c, with 89% of its kinetic energy on Ni and 11% on O; and the lowest mode of the waves that double the cell, at the zone-boundary point q = (1, 0, 0), is 58 cm⁻¹, moving the atoms mostly along c, with 44% of its kinetic energy on Mn (30% on Mn2 and 15% on Mn1), 30% on O (12% on O1 and 11% on O3) and 26% on Ni. A mode can be low because its atoms are heavy, so these shares needn't show which atom is held most loosely.", "A separate calculation of its harmonic spectrum, by frozen waves, found no imaginary mode at its own wavevectors."]}, "run_times": {"this_property": ["Drawing of randomly displaced supercells: 2 s on 4 vCPUs (AMD EPYC).", "r²SCAN+U single point, 112 runs (spin-polarised): from 18 s (39 atoms, 16 k-points) to 2.2 min (65 atoms, 24 k-points) on 16 vCPUs, summing to 88 min.", "PBEsol+U single point, 2 runs (13 atoms, spin-polarised): 14 s (72 k-points) and 32 s (288 k-points) on 4 vCPUs (Intel Xeon).", "PBEsol+U relaxation (13 atoms, 72 k-points, spin-polarised, 6 steps): 9 s on 16 vCPUs (Intel Xeon).", "PBEsol+U single point with band energies, 3 runs (13 atoms, 288 k-points, spin-polarised): from 13 s (bands at 133 k-points) to 17 s (bands at 30 k-points) on 16 vCPUs (Intel Xeon), summing to 45 s.", "PBEsol+U DFPT permittivity and Born charges with their ground state (13 atoms, 135 k-points, further k-points of its own for the field's response, spin-polarised): 93 s on 16 vCPUs (Intel Xeon).", "phono3py and FourPhonon, phonon Boltzmann transport with three-phonon scattering and randomly sampled four-phonon processes, after a fit of force constants to given forces (13 atoms, 630 three-phonon q-points): 6.1 min on 16 vCPUs (AMD EPYC).", "Together these used 26 vCPU-hours."]}}